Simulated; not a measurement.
{"title": "Diffusion of C through CsCl-type RuSi, as an interstitial", "series": ["C in silicides, between the sites", "Light impurities in CsCl-type RuSi, between the sites"], "method": "Plane-wave PAW DFT in VASP 6.6.1, in a neutral periodic cell of the ideal crystal, of fixed size, with no spin–orbit coupling. The supercells have no spin, though PBEsol tested the guest's main structures for a moment. The learned potentials PET-OMat-S 1.0 and PET-MAD-S 1.6 proposed structures and shaped the optimiser's steps, and give none of the values. r²SCAN relaxed them with quicker settings: a coarse 2×2×2 k-mesh, a smearing of 0.2 eV, a cutoff of 400 eV, and softer PAW datasets, some with fewer semicore shells. Those also gave the guest's force constants, by central differences with the host held still. Its final energies are single points at 500 eV, with the recommended or harder datasets, on a 5×5×5 mesh in the coarse mesh's density (Harris's energy), extrapolated from a smearing of 0.1 eV to none. For those each structure was given any symmetry that it had within 0.1 Å, and stretched to those datasets' lattice, which was relaxed at 800 eV. r²SCAN+rVV10, PBEsol and RPBE gave single points at those structures on the coarse mesh, stretched to each one's own lattice (for r²SCAN+rVV10 only to first order, by the pressure), and take r²SCAN's correction for the mesh and its force constants. Each relaxed its own gases and elements.", "search": "Between them the potentials found 8 forms and tried 28 paths. r²SCAN's runs on those that could matter numbered 2 for single points, 1 for relaxations and 1 for searches for saddles. Each new saddle that converged was followed down to its ends. Twenty random cases were searched again, harder and from another seed but with the same potentials. They gave no path that was over 0.02 eV (1%) lower. The guest may push out a host atom that stays near, but the crystal has no other defect. In a real film, grain boundaries are often much faster than the lattice.", "definitions": "A migration barrier is the highest saddle of the lowest path found on which the guest can travel without end in those directions, over its lowest form. Directions are on the conventional cell's three axes. The diffusivity is a lone interstitial's, from harmonic transition-state theory for each hop found, summed over the crystal's network of them. It counts only the guest's own vibrations, and leaves out the host's, tunnelling, recrossing, expansion, melting and changes of phase. The theory fails where a barrier is under a few kT, and an error of 0.1 eV is 0.75 decades at 400 °C. The activation energy and D₀ are those of the tangent to ln D against 1/kT. The permeability is the interstitials' steady flux times a film's thickness, with 1 bar of each named gas on one side and no guest on the other. It assumes a dilute solution, surfaces in equilibrium with the gases, and that no compound of the guest forms, so under a reactive gas it's only a coefficient, to be scaled down to the guest's real activity. A relaxation volume is the defect's swelling of the crystal at a fixed shape: the rise in the cell's pressure times its volume, over the bulk modulus for an even scaling of the perfect crystal. A free crystal's can differ much where the crystal is anisotropic or its atoms shift under pressure, and a small one even in sign. The strain energy is roughly what the even swelling would release, and hasn't been taken off.", "known_errors": "The main method was set against measurements of B, C, N or O in compounds: 1 of its activation energies was off by 8% (0.17 eV too high). That had too few cases for a verdict. Any other quantity here is unchecked. In tests, a still finer mesh moved barriers by up to 0.04 eV (3%) in eight cases, harder datasets at 600 eV by up to 0.01 eV (1%) in six, and a self-consistent density by as much in five. The fine mesh's own correction can be 0.2 eV (about 10%), so the path that the coarse one chose may not be quite the lowest. The cell's size wasn't tested. Relaxation volumes come from the coarse mesh, and were up to 12% off for five interstitials, and probably about 20% for copper's vacancy, though one doubtful test gave 50%. A hop that seemed to lie well under the highest had only one single point, which can miss its top.", "host": {"name": "CsCl-type RuSi", "structure": "CsCl type", "space_group": "Pm-3m (221)", "r²SCAN lattice constants, Å": [2.916, 2.916, 2.916], "r²SCAN bulk modulus, under a uniform stretch with no relaxation, GPa": 280, "supercell": "108 sites, about 12 Å or more from their images", "formation energy, eV per atom": {"r²SCAN": -0.64, "r²SCAN+rVV10": -0.66, "PBEsol": -0.72, "RPBE": -0.61}, "r²SCAN mean Bader charges, e": {"Ru": -0.78, "Si": 0.78}}, "traps": "In r²SCAN, the Ru vacancy binds this guest by 1.02 eV. In r²SCAN, the Si vacancy binds this guest by 0.84 eV. With vacancies in equilibrium, r²SCAN has at most about 10^-5 of the guests as interstitials at 400 °C. So a measured diffusivity would be that much lower, unless the guest moves faster with vacancies, which wasn't calculated. Such traps lower the effective diffusivity, but not the steady permeation by interstitials.", "values": {"migration barrier in all three dimensions, eV": {"static": {"r²SCAN": 1.6, "r²SCAN+rVV10": 1.62, "PBEsol": 1.56, "RPBE": 1.42}, "with zero-point energies": {"r²SCAN": 1.57, "r²SCAN+rVV10": 1.59, "PBEsol": 1.53, "RPBE": 1.39}}, "agreement": "r²SCAN, r²SCAN+rVV10, PBEsol and RPBE put the lowest static barrier from 1.42 to 1.62 eV, a spread of 13% of r²SCAN's value.", "diffusivity": {"log₁₀ D, with D in m²/s": {"100 °C": {"r²SCAN": -27.6, "r²SCAN+rVV10": -27.9, "PBEsol": -27.1, "RPBE": -25.2}, "400 °C": {"r²SCAN": -18.0, "r²SCAN+rVV10": -18.2, "PBEsol": -17.8, "RPBE": -16.7}, "800 °C": {"r²SCAN": -13.6, "r²SCAN+rVV10": -13.7, "PBEsol": -13.4, "RPBE": -12.8}}, "activation energy at 400 °C, eV": {"r²SCAN": 1.59, "r²SCAN+rVV10": 1.61, "PBEsol": 1.56, "RPBE": 1.41}, "log₁₀ D₀ at 400 °C, with D₀ in m²/s": {"r²SCAN": -6.1, "r²SCAN+rVV10": -6.1, "PBEsol": -6.1, "RPBE": -6.1}}, "log₁₀ of the permeability, in atoms m⁻¹ s⁻¹": {"under CH₄ and H₂": {"100 °C": {"r²SCAN": -54.2, "r²SCAN+rVV10": -53.3, "PBEsol": -52.0, "RPBE": -49.8}, "400 °C": {"r²SCAN": -17.5, "r²SCAN+rVV10": -17.1, "PBEsol": -16.3, "RPBE": -15.1}, "800 °C": {"r²SCAN": -0.3, "r²SCAN+rVV10": 0.0, "PBEsol": 0.4, "RPBE": 1.2}}}}, "the lowest form, in r²SCAN": {"form": "The guest lies 1.46 Å from the nearest site, which is one of Si.", "guest's nearest atoms' distances, Å": {"Si": [1.8, 1.8], "Ru": [2.12, 2.12, 2.12, 2.12]}, "guest's Bader charge, e": -1.96, "guest's Bader volume, Å³": 9.7, "quanta of the guest's vibrations, meV": [73, 73, 112], "relaxation volume, Å³": 11.0, "strain energy of the fixed cell, eV": 0.08, "atoms around the guest (x y z from it, Å)": "Si 0.00 1.80 0.00; Si 0.00 -1.80 0.00; Ru -1.50 0.00 1.50; Ru 1.50 0.00 -1.50; Ru -1.50 0.00 -1.50; Ru 1.50 0.00 1.50; Si 0.00 -1.49 2.95; Si -2.95 -1.49 0.00; Si 0.00 1.49 -2.95; Si 2.95 1.49 0.00; Si 0.00 -1.49 -2.95; Si 2.95 -1.49 0.00; Si 0.00 1.49 2.95; Si -2.95 1.49 0.00"}, "the highest saddle for travel in all three dimensions, in r²SCAN": {"on a hop in which": "the guest moves 2.06 Å", "form": "The guest lies 1.4 Å from the nearest site, which is one of Si.", "guest's nearest atoms' distances, Å": {"Si": [1.76, 2.21, 2.21], "Ru": [1.91, 1.91]}, "guest's Bader charge, e": -1.53, "guest's Bader volume, Å³": 9.4, "quanta of the guest's vibrations across the path, meV": [99, 103], "relaxation volume, Å³": 12.9, "strain energy of the fixed cell, eV": 0.11, "atoms around the guest (x y z from it, Å)": "Si 1.25 1.25 0.00; Ru -0.49 -0.49 1.78; Ru -0.49 -0.49 -1.78; Si 0.99 -1.97 0.00; Si -1.97 0.99 0.00; Si -1.93 -1.93 0.00; Ru 2.45 -0.48 -1.50; Ru -0.48 2.45 -1.50; Ru 2.45 -0.48 1.50; Ru -0.48 2.45 1.50; Si 1.00 1.00 -2.99; Si 1.00 1.00 2.99"}, "path": {"about": "These hops can be repeated without end, with any steps between forms that differ by under 0.35 Å, which are taken to have no barrier and aren't listed. Energies here are r²SCAN's with the quicker settings, which can be 0.1 eV or more off, over form A, which is the lowest. A form with no energy wasn't fully relaxed in DFT, and its shape may be a learned potential's.", "forms": {"A": {"energy, eV": 0.0, "form": "The guest lies 1.46 Å from the nearest site, which is one of Si.", "guest's nearest atoms' distances, Å": {"Si": [1.8, 1.8], "Ru": [2.12, 2.12, 2.12, 2.12]}}}, "hops": [{"from": "A", "to": "A", "in which": "the guest moves 2.06 Å", "top, eV": 1.86}]}, "run_times": ["a perfect crystal, relaxed in r²SCAN in VASP, 5 runs (2 atoms): 43 to 171 s each on 32 vCPUs (AMD EPYC, Intel Xeon).", "a perfect crystal, relaxed in PBEsol in VASP, 4 runs (2 atoms): 35 to 61 s each on 32 vCPUs (AMD EPYC, Intel Xeon).", "a perfect crystal, relaxed in RPBE in VASP, 4 runs (2 atoms): 33 to 104 s each on 32 vCPUs (AMD EPYC, Intel Xeon).", "a perfect crystal, relaxed in r²SCAN+rVV10 in VASP, 4 runs (2 atoms): 68 to 169 s each on 32 vCPUs (AMD EPYC, Intel Xeon).", "a reference gas, relaxed in r²SCAN in VASP, with its vibrations, 2 runs (2 to 5 atoms): 197 to 443 s each on 16 vCPUs (AMD EPYC).", "a reference gas, relaxed in PBEsol in VASP, with its vibrations, 2 runs (2 to 5 atoms): 195 to 223 s each on 16 vCPUs (AMD EPYC).", "a reference gas, relaxed in RPBE in VASP, with its vibrations, 2 runs (2 to 5 atoms): 90 to 269 s each on 16 vCPUs (AMD EPYC, Intel Xeon).", "a reference gas, relaxed in r²SCAN+rVV10 in VASP, with its vibrations, 2 runs (2 to 5 atoms): 550 to 2,214 s each on 16 vCPUs (AMD EPYC).", "single points in r²SCAN and r²SCAN+rVV10 in VASP, with Bader charges by critic2, and r²SCAN's levels on the fine mesh, 3 runs (108 to 109 atoms): 1,835 to 3,813 s each on 32 vCPUs (AMD EPYC, Intel Xeon).", "a PBEsol single point in VASP, on the coarse mesh, 3 runs (108 to 109 atoms): 423 to 730 s each on 16 vCPUs (AMD EPYC, Intel Xeon).", "a RPBE single point in VASP, on the coarse mesh, 3 runs (108 to 109 atoms): 685 to 714 s each on 16 vCPUs (AMD EPYC, Intel Xeon).", "a search for forms and paths with the learned potential PET-OMat-S 1.0, which only proposes structures (109 atoms): 264 s on 8 vCPUs (AMD EPYC).", "a search for forms and paths with the learned potential PET-MAD-S 1.6, which only proposes structures (109 atoms): 398 s on 8 vCPUs (AMD EPYC).", "the choice of the next runs, with any further paths from the learned potential PET-OMat-S 1.0, 3 runs: 2 to 3 s each on 4 vCPUs (AMD EPYC).", "a r²SCAN single point in VASP, to screen a proposed structure, 2 runs (109 atoms): 305 to 573 s each on 16 vCPUs (AMD EPYC, Intel Xeon).", "a r²SCAN relaxation in VASP, with the guest's force constants (109 atoms): 1,397 s on 32 vCPUs (AMD EPYC).", "a r²SCAN search for a saddle in VASP, with the guest's force constants and a descent to its ends (109 atoms): 2,645 s on 32 vCPUs (AMD EPYC).", "PBEsol single points in VASP, with and without spin, 2 runs (109 atoms): 975 to 1,016 s each on 16 vCPUs (AMD EPYC)."]}